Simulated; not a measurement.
{"formula": "Ni6Ga8Si", "space_group": "R-3", "property": "electric field gradients and quadrupole couplings", "method": {"name": "r²SCAN", "program": "our DFT code", "known_error": "In our tests on 74 crystals, 83 quadrupole couplings of various elements lay typically 10% from the measured ones, and within 25% four times in five, though small ones can be far off."}, "notes": ["The gradients are for atoms at rest. Vzz is the tensor's principal value of largest size. A coupling is the size of eQVzz/h, for the isotope's tabulated quadrupole moment Q (Stone, IAEA, INDC(NDS)-0833, 2021). A site's number counts its element's sites in the structure's order.", "The gradient at Ni is less sure than the known error says. In our repeats of gradients over 0.3 × 10²¹ V/m² that passed our other checks, our DFT code's and VASP's sizes differed by over a quarter at 17 of 48 sites of Ni and 12 of 44 of Ir, against 4% of all others."], "caution": "Some of these results are doubtful; see the notes after them.", "structure": {"cell": {"a": 6.904, "c": 14.599}, "sites": [["Ni", "18f", -0.0007, 0.3235, 0.9531], ["Ga", "6c", 0, 0, 0.3334], ["Ga", "18f", 0.0009, 0.6646, 0.8797], ["Si", "3a", 0, 0, 0]], "relaxed_in": "r²SCAN", "starting_structure": "a guess, made by putting other elements into another crystal's structure, and relaxing or resizing it with learned potentials"}, "values": {"sites": {"Ni": {"Vzz_1e21_V_per_m2": 1.23, "asymmetry": 0.67, "isotope": "61Ni", "quadrupole_coupling_size_MHz": 4.81, "highest_NQR_line_MHz": 2.58}, "Ga1": {"Vzz_1e21_V_per_m2": 13.7, "asymmetry": 0.0, "Vzz_axis": "along c", "isotope": "69Ga", "quadrupole_coupling_size_MHz": 56.6, "highest_NQR_line_MHz": 28.3}, "Ga2": {"Vzz_1e21_V_per_m2": -7.08, "asymmetry": 0.16, "Vzz_axis": "along c (towards a neighbouring Ni)", "isotope": "69Ga", "quadrupole_coupling_size_MHz": 29.3, "highest_NQR_line_MHz": 14.7}, "Si": {"Vzz_1e21_V_per_m2": 6.23, "asymmetry": 0.0}}}, "ground_state": {"method": "r²SCAN", "program": "our DFT code", "energy_above_hull_meV_per_atom": 0, "magnetic_order": "none"}, "notes_on_the_results": {"notes": ["By Löwdin's projections, Ga1's p orbital along the axis of Vzz holds 0.57 electrons, and the two across it 0.87 each on average; Ga2's p orbital along the axis of Vzz holds 0.87 electrons, and the two across it 0.71 each on average. These counts move charge from anions to cations, so they compare only between sites with like neighbours, and to about 0.03 electron. In our tests such counts followed large changes of a gradient, but not always those of about 10%.", "At Ni and Si, a coarser mesh of k-points may change the gradient by up to a quarter, or by 0.04 × 10²¹ V/m² where it is small."]}, "run_times": {"this_property": ["Our DFT code, r²SCAN single point with electric field gradients, 2 runs (15 atoms): 16 s (8×8×8 k-mesh) and 23 s (10×10×10 k-mesh) on 16 vCPUs (AMD EPYC).", "Our DFT code, r²SCAN single point (15 atoms, 8×8×8 k-mesh): 22 s on 16 vCPUs (AMD EPYC).", "Together these used 16 vCPU-minutes."]}}